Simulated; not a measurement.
{"formula": "GaHfF5", "space_group": "C2/c", "property": "spin–orbit splittings at the band edges", "method": {"name": "r²SCAN with spin–orbit coupling", "program": "dft", "known_error": "In our tests on 11 semiconductors with no atom heavier than tellurium, r²SCAN's split-off energies were typically 5% under the measured ones (in Carrier and Wei, arXiv:cond-mat/0403409), while its gaps are usually too narrow, and its spin splittings have had only one test against measurement (Sakano et al., arXiv:1205.3005)."}, "notes": ["The bands, and so the gap, were made self-consistent with spin–orbit coupling, with no atom moved.", "The crystal has an inversion, which with time reversal keeps every level twofold, so no band's spins are split.", "Coordinates of k are in the reciprocal axes of the conventional cell.", "The remaining notes are on the crystal's structure and ground state.", "The gap of a halide in r²SCAN is typically 25 to 35% too narrow, by our tests."], "caution": "The crystal's structure or ground state is in some doubt; see the notes after the results.", "values": {"r²SCAN_gap_without_the_coupling_eV": 4.51, "r²SCAN_gap_with_the_coupling_eV": 4.43, "valence_top_at": "zone-boundary point k = (1, 0, 0)", "conduction_bottom_at": "Γ", "valence_spin_splitting_meV": 0, "valence_spin_splitting_coefficient_α_eV_Å": 0, "conduction_split_off_energy_eV": 0.22, "conduction_spin_splitting_meV": 0, "conduction_spin_splitting_coefficient_α_eV_Å": 0}, "structure": {"cell": {"a": 8.236, "b": 7.667, "c": 7.874, "beta": 101.73}, "sites": [["Ga", "4e", 0, 0.4652, 0.25], ["Hf", "4a", 0, 0, 0], ["F", "4e", 0, 0.9165, 0.25], ["F", "8f", 0.0661, 0.2351, 0.0988], ["F", "8f", 0.235, 0.0642, 0.5301]], "relaxed_in": "r²SCAN", "starting_structure": "a calculated one from the Alexandria database"}, "ground_state": {"method": "r²SCAN", "program": "dft", "energy_above_hull_meV_per_atom": 158, "magnetic_order": "none"}, "notes_on_the_results": {"notes": ["Without the coupling, the conduction edge at the zone-boundary point k = (1, 0, 0) has three levels within 181 meV. With it, the second pair of levels there lies 145 meV higher than the first, and the third 328 meV higher. That fits one threefold level which the crystal field has split, with a split-off energy of 220 meV, though the levels' orbitals weren't examined.", "Without the coupling, the valence edge isn't a threefold level that lies clear of the other bands, so it gets no split-off energy.", "The remaining notes are on the crystal's structure and ground state.", "The crystal's relaxation moved far from the starting structure."]}, "run_times": {"this_property": ["r²SCAN+SOC single point with band energies (14 atoms, 45 k-points, with a search for the band edges over many further k-points): 25 s on 16 vCPUs (AMD EPYC)."]}}